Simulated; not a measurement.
{"formula": "Cs2RuP4O13", "space_group": "P-1", "property": "relaxed structure and formation energy", "method": {"name": "r²SCAN", "program": "dft", "known_error": "On oxides and halides in our tests, it missed measured formation enthalpies by 0.07 eV per atom and volumes by 1% on average. Its competing phases and elements may have used any of our builds. Put on one zero, their energies agreed within 0.13 meV per atom in nine of ten, but about one magnetic run in fifty ended in another state."}, "notes": ["A learned potential took the relaxation's first steps, and DFT finished it. No distortion of lower symmetry was looked for, except any that an order of spins or orbitals brings, so the crystal may be unstable against one.", "The hull is built from a list of measured and predicted phases of these elements, in the same method. Most of those were relaxed by a learned potential and then loosely by DFT, which in a few left the potential's cell as it was.", "In our tests the cohesive energies of 22 transition metals missed by 0.4 eV per atom on average, and a compound carries its elements' errors in proportion.", "A label such as Cs1 counts that element's sites, in the structure's order.", "The formation energy is relative to bcc Cs, hcp Ru, black P (measured enthalpies usually start from red P or else from white P, which lies higher) and O₂ molecules.", "Our list of phases has no other structure of this formula, so none was compared.", "Its gap is called direct or indirect in the zone of the magnetic cell, which is twice as large as the crystal's primitive cell and folds its bands.", "The calculation leaves out spin–orbit coupling, which is strong on Ru, and can change or remove the moments, and with them the order and any gap.", "r²SCAN can choose the wrong magnetic order, or give one to a crystal that really has none."], "caution": "Some of these results are doubtful; see the notes after them.", "structure": {"cell": {"a": 5.107, "b": 7.996, "c": 15.963, "alpha": 84.88, "beta": 84.28, "gamma": 79.96}, "sites": [["Cs", "2i", 0.1771, 0.2433, 0.4876], ["Cs", "2i", 0.2315, 0.1994, 0.9711], ["Ru", "2i", 0.054, 0.435, 0.242], ["P", "2i", 0.1607, 0.9135, 0.6939], ["P", "2i", 0.1861, 0.8168, 0.2125], ["P", "2i", 0.3787, 0.7261, 0.8481], ["P", "2i", 0.4834, 0.5914, 0.3363], ["O", "2i", 0.0116, 0.1018, 0.7119], ["O", "2i", 0.059, 0.6705, 0.188], ["O", "2i", 0.0539, 0.1995, 0.296], ["O", "2i", 0.234, 0.5795, 0.8318], ["O", "2i", 0.2111, 0.4709, 0.6688], ["O", "2i", 0.2437, 0.9403, 0.1424], ["O", "2i", 0.2866, 0.8078, 0.9277], ["O", "2i", 0.3092, 0.9245, 0.6104], ["O", "2i", 0.3178, 0.3442, 0.1539], ["O", "2i", 0.3459, 0.4455, 0.3143], ["O", "2i", 0.3487, 0.8654, 0.7686], ["O", "2i", 0.3806, 0.6612, 0.418], ["O", "2i", 0.4462, 0.7378, 0.2589]], "relaxed_in": "r²SCAN", "before_relaxation": {"source": "a guess, made by putting other elements into another crystal's structure, and relaxing or resizing it with learned potentials", "space_group": "P-1", "cell": {"a": 5.177, "b": 8.069, "c": 15.944, "alpha": 84.29, "beta": 83.7, "gamma": 79.78}, "sites": [["Cs", "2i", 0.1833, 0.2465, 0.4883], ["Cs", "2i", 0.2316, 0.198, 0.9731], ["Ru", "2i", 0.0525, 0.4401, 0.2405], ["P", "2i", 0.1542, 0.9065, 0.6936], ["P", "2i", 0.1795, 0.8223, 0.2118], ["P", "2i", 0.3749, 0.722, 0.8482], ["P", "2i", 0.4756, 0.5957, 0.3345], ["O", "2i", 0.0117, 0.0946, 0.7116], ["O", "2i", 0.0504, 0.6783, 0.1896], ["O", "2i", 0.0605, 0.2037, 0.2922], ["O", "2i", 0.2206, 0.5805, 0.8359], ["O", "2i", 0.2244, 0.472, 0.6718], ["O", "2i", 0.2371, 0.9451, 0.141], ["O", "2i", 0.289, 0.8099, 0.9263], ["O", "2i", 0.2941, 0.9162, 0.6084], ["O", "2i", 0.3278, 0.3554, 0.1542], ["O", "2i", 0.331, 0.4548, 0.3146], ["O", "2i", 0.3491, 0.8556, 0.7657], ["O", "2i", 0.3762, 0.6672, 0.4159], ["O", "2i", 0.4402, 0.7411, 0.256]]}}, "values": {"formation_energy_eV_per_atom": -2.209, "energy_above_hull_meV_per_atom": 0, "cohesive_energy_eV_per_atom": 5.12, "band_gap_eV": 0.9, "gap_is_direct": true, "least_direct_gap_eV": 0.9, "density_g_per_cm3": 3.64, "volume_Å3_per_atom": 15.92, "magnetic_order": "antiferromagnetic", "kind_of_order_is_decided_in_this_method": true, "net_moment_μB_per_formula_unit": 0.0, "dimensions_of_bonding": 3, "is_polar": false, "nearest_neighbours_Å": {"P–O": 1.47, "Ru–O": 1.94, "Cs–O": 2.97}, "neighbours": {"Cs1": "11 O at 3.07 to 3.72 Å", "Cs2": "9 O at 2.97 to 3.60 Å [1 more O at 3.90 Å]", "Ru": "6 O at 1.94 to 2.00 Å [RuO₆ octahedron, angles 86 to 94°]", "P1, P2, P3 and P4": "4 O at 1.47 to 1.63 Å", "O1, O11 and O13": "2 P at 1.58 to 1.63 Å (129 to 137° apart)", "O2, O3, O9 and O10": "1 P at 1.53 to 1.55 Å, 1 Ru at 1.94 to 2.00 Å (P–O–Ru 131 to 134°) and 1 Cs at 3.08 to 3.33 Å", "O4": "1 P at 1.54 Å, 1 Ru at 2.00 Å (P–O–Ru 133°) and 1 Cs at 3.60 Å", "O5": "1 P at 1.55 Å, 1 Ru at 1.97 Å (P–O–Ru 134°) and 2 Cs at 3.59 and 3.71 Å", "O6 and O7": "1 P at 1.47 to 1.48 Å and 3 Cs at 2.97 to 3.55 Å", "O8 and O12": "1 P at 1.47 to 1.48 Å and 3 Cs (2 at 3.07 to 3.09 and 1 at 3.57 to 3.72 Å)"}, "shortest_distances_of_other_pairs_Å": {"Cs–P": 3.81, "Cs–Cs": 3.93}, "lowest_mixture_of_other_formulas": [{"formula": "CsPO3", "space_group": "P2_1/c", "share_of_atoms": 0.5, "formation_energy_eV_per_atom": -2.452, "structure_is_from": "the Materials Project"}, {"formula": "RuP2O7", "space_group": "P-1", "share_of_atoms": 0.5, "formation_energy_eV_per_atom": -1.935, "structure_is_from": "OQMD"}], "energy_above_that_mixture_meV_per_atom": -16}, "notes_on_the_results": {"notes": ["Through its 6 O, Ru shares corners with 6 P. Through their 4 O, P1 and P2 each share corners with 1 Ru and 2 P (P–O–P 129 to 137°). Through their 4 O, P3 and P4 each share corners with 2 Ru and 1 P (P–O–P 129 to 137°). That count leaves out Cs.", "The relaxed crystal is itself among the listed phases, one built by analogy with a form of Cs₂TiP₄O₁₃.", "Without a U, the gap in r²SCAN of a compound with moments on an open d shell can be several times too narrow."]}, "run_times": {"relaxation_and_ground_state": ["The learned potential PET-MAD, first guess at the structure, which DFT may not use (40 atoms): 15 s on 4 vCPUs (AMD EPYC).", "r²SCAN single point, 25 runs: from 20 s (80 atoms, 16 k-points, spin-polarised, light settings) to 3.5 min (40 atoms, 96 k-points, spin-polarised) on 16 vCPUs (Intel Xeon), summing to 25 min.", "r²SCAN relaxation (40 atoms, 32 k-points, spin-polarised, 8 steps): 2.0 min on 16 vCPUs (Intel Xeon).", "r²SCAN single point with band energies, 2 runs (80 atoms, 40 k-points, spin-polarised): 2.8 min (bands at 14 k-points) and 7.2 min (bands at 104 k-points) on 16 vCPUs (Intel Xeon).", "Together these used 10 vCPU-hours."]}}